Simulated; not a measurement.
{"material": "amorphous Y₀.₇Al₀.₃O₁.₂₉N₀.₁₄ on 4H-SiC", "family": "amorphous insulators on GaN and silicon carbide", "design": {"channel": "4H-SiC", "host": "Y", "guest": "Al", "share": 0.3, "nitrogen": 0.1}, "what": "one periodic stack of amorphous Y₀.₇Al₀.₃O₁.₂₉N₀.₁₄ and 4H-SiC(0001), with two interfaces", "formula": "Al12Y29C120H24N7O63Si120", "method": "Quenched from the melt with the learned potential PET-MAD, and partly relaxed in r²SCAN with the channel's inner planes held. The barriers use this stack's line-up, HSE06 edges for the channel, and dielectric-dependent PBE0 edges for the vibrating glass. The channel is two mirrored halves, whose backs are capped with hydrogen and face each other across a gap.", "check_against_measurements": {"summary": "Barriers for holes were compared with 18 photoemission values from three groups, mostly of simple oxides on GaN. A change of insulator within one group's values was 0.63 eV off, against 1.03 eV for predicting no change, but among the metal oxides alone it was hardly better than predicting no change. Barriers for electrons failed the same check (1.6 eV off, no better than no change), and oxynitrides, the interface's own dipole and the other properties are unchecked.", "properties": {"barrier for holes": {"bar": "missed, with an error in a change of 0.63 eV, where 0.5 was allowed and predicting no change gives 1.03", "least_change_taken_as_resolved": "0.65 eV"}}, "failed": {"barrier for electrons": "an error in a change of 1.63 eV, against a bar of 0.50 and 1.60 for predicting no change"}}, "known_limit": "Against 12 measured cases on GaN and SiC, ten of this method's conduction edges were within about 0.8 eV, as often high as low. MgO's was about 3 eV too low, and that of an oxide of Al and Ti 1.5 eV too high. So a change in the barrier for electrons between insulators was no better than predicting none.", "caveats": ["By our own rule, a cell is partly crystallised if its cations' strongest Bragg peak is over half a perfect crystal's. Glassy ones have 0.15 to 0.4 of it, and some lie between.", "The hybrid's gaps of these glasses can miss those of real films by about 2 eV either way. Silica's is 9.9 eV against a measured 8.9 (Afanas'ev and Stesmans, 2000), and MgO's barriers on GaN are 2.3 eV for holes and 0.1 for electrons, against a measured 1.2 and 2.8 (Supardan and colleagues, 2019)."], "quench_ps": 13.8, "partly_crystallised": false, "strongest_bragg_peak_of_the_cations": 0.356, "barriers_ev": {"electrons": 0.725, "holes": 1.22}, "r2scan_gap_at_one_k_point_ev": 1.749, "largest_force_left_ev_angstrom": 0.688, "structure_from_learned_potential": {"lattice_angstrom": [[9.228, 5.328, 0.0], [-9.228, 5.328, 0.0], [0.0, 0.0, 45.309]], "sites_fractional": [["Si", 0.0059, 0.515, 0.605], ["Si", 0.1655, 0.8443, 0.6048], ["Si", 0.9972, 0.0075, 0.6064], ["Si", 0.1695, 0.3387, 0.6058], ["Si", 0.3389, 0.6706, 0.602], ["Si", 0.3349, 0.1736, 0.6064], ["Si", 0.506, 0.5076, 0.6049], ["Si", 0.6689, 0.8383, 0.6046], ["Si", 0.497, 0.9979, 0.6047], ["Si", 0.6696, 0.3381, 0.6055], ["Si", 0.8366, 0.6763, 0.6058], ["Si", 0.8337, 0.1737, 0.6058], ["C", 0.1726, 0.6777, 0.591], ["C", 0.3342, 0.0067, 0.5914], ["C", 0.1669, 0.1709, 0.5922], ["C", 0.3361, 0.5016, 0.5908], ["C", 0.5034, 0.8371, 0.5898], ["C", 0.5027, 0.3388, 0.5919], ["C", 0.67, 0.6725, 0.5909], ["C", 0.833, 0.0067, 0.5915], ["C", 0.6655, 0.1692, 0.5919], ["C", 0.835, 0.5068, 0.5919], ["C", 0.9995, 0.8412, 0.5912], ["C", 0.0025, 0.3417, 0.5923], ["Si", 0.1675, 0.6687, 0.5491], ["Si", 0.3333, 0.0013, 0.5495], ["Si", 0.1665, 0.1671, 0.5499], ["Si", 0.3337, 0.4995, 0.549], ["Si", 0.5009, 0.8342, 0.5486], ["Si", 0.5004, 0.3342, 0.5496], ["Si", 0.6673, 0.6675, 0.5492], ["Si", 0.8333, 0.0011, 0.5495], ["Si", 0.6664, 0.1671, 0.5496], ["Si", 0.8333, 0.5011, 0.5497], ["Si", 0.9996, 0.8348, 0.5495], ["Si", 0.0003, 0.3346, 0.5499], ["C", 0.1667, 0.5, 0.5355], ["C", 0.3333, 0.8333, 0.5355], ["C", 0.1667, 1.0, 0.5355], ["C", 0.3333, 0.3333, 0.5355], ["C", 0.5, 0.6667, 0.5355], ["C", 0.5, 0.1667, 0.5355], ["C", 0.6667, 0.5, 0.5355], ["C", 0.8333, 0.8333, 0.5355], ["C", 0.6667, 1.0, 0.5355], ["C", 0.8333, 0.3333, 0.5355], ["C", 0.0, 0.6667, 0.5355], ["C", 0.0, 0.1667, 0.5355], ["Si", 0.1667, 0.5, 0.4937], ["Si", 0.3333, 0.8333, 0.4937], ["Si", 0.1667, 1.0, 0.4937], ["Si", 0.3333, 0.3333, 0.4937], ["Si", 0.5, 0.6667, 0.4937], ["Si", 0.5, 0.1667, 0.4937], ["Si", 0.6667, 0.5, 0.4937], ["Si", 0.8333, 0.8333, 0.4937], ["Si", 0.6667, 1.0, 0.4937], ["Si", 0.8333, 0.3333, 0.4937], ["Si", 0.0, 0.6667, 0.4937], ["Si", 0.0, 0.1667, 0.4937], ["C", 0.1667, 0.6667, 0.4798], ["C", 0.3333, 0.0, 0.4798], ["C", 0.1667, 0.1667, 0.4798], ["C", 0.3333, 0.5, 0.4798], ["C", 0.5, 0.8333, 0.4798], ["C", 0.5, 0.3333, 0.4798], ["C", 0.6667, 0.6667, 0.4798], ["C", 0.8333, 0.0, 0.4798], ["C", 0.6667, 0.1667, 0.4798], ["C", 0.8333, 0.5, 0.4798], ["C", 0.0, 0.8333, 0.4798], ["C", 0.0, 0.3333, 0.4798], ["Si", 0.1667, 0.6667, 0.4381], ["Si", 0.3333, 0.0, 0.4381], ["Si", 0.1667, 0.1667, 0.4381], ["Si", 0.3333, 0.5, 0.4381], ["Si", 0.5, 0.8333, 0.4381], ["Si", 0.5, 0.3333, 0.4381], ["Si", 0.6667, 0.6667, 0.4381], ["Si", 0.8333, 0.0, 0.4381], ["Si", 0.6667, 0.1667, 0.4381], ["Si", 0.8333, 0.5, 0.4381], ["Si", 0.0, 0.8333, 0.4381], ["Si", 0.0, 0.3333, 0.4381], ["C", 1.0, 0.5, 0.4243], ["C", 0.1667, 0.8333, 0.4243], ["C", 0.0, 0.0, 0.4243], ["C", 0.1667, 0.3333, 0.4243], ["C", 0.3333, 0.6667, 0.4243], ["C", 0.3333, 0.1667, 0.4243], ["C", 0.5, 0.5, 0.4243], ["C", 0.6667, 0.8333, 0.4243], ["C", 0.5, 1.0, 0.4243], ["C", 0.6667, 0.3333, 0.4243], ["C", 0.8333, 0.6667, 0.4243], ["C", 0.8333, 0.1667, 0.4243], ["Si", 1.0, 0.5, 0.3825], ["Si", 0.1667, 0.8333, 0.3825], ["Si", 0.0, 0.0, 0.3825], ["Si", 0.1667, 0.3333, 0.3825], ["Si", 0.3333, 0.6667, 0.3825], ["Si", 0.3333, 0.1667, 0.3825], ["Si", 0.5, 0.5, 0.3825], ["Si", 0.6667, 0.8333, 0.3825], ["Si", 0.5, 1.0, 0.3825], ["Si", 0.6667, 0.3333, 0.3825], ["Si", 0.8333, 0.6667, 0.3825], ["Si", 0.8333, 0.1667, 0.3825], ["C", 0.1667, 0.6667, 0.3686], ["C", 0.3333, 0.0, 0.3686], ["C", 0.1667, 0.1667, 0.3686], ["C", 0.3333, 0.5, 0.3686], ["C", 0.5, 0.8333, 0.3686], ["C", 0.5, 0.3333, 0.3686], ["C", 0.6667, 0.6667, 0.3686], ["C", 0.8333, 0.0, 0.3686], ["C", 0.6667, 0.1667, 0.3686], ["C", 0.8333, 0.5, 0.3686], ["C", 0.0, 0.8333, 0.3686], ["C", 0.0, 0.3333, 0.3686], ["H", 0.1667, 0.6667, 0.345], ["H", 0.3333, 0.0, 0.345], ["H", 0.1667, 0.1667, 0.345], ["H", 0.3333, 0.5, 0.345], ["H", 0.5, 0.8333, 0.345], ["H", 0.5, 0.3333, 0.345], ["H", 0.6667, 0.6667, 0.345], ["H", 0.8333, 0.0, 0.345], ["H", 0.6667, 0.1667, 0.345], ["H", 0.8333, 0.5, 0.345], ["H", 0.0, 0.8333, 0.345], ["H", 0.0, 0.3333, 0.345], ["Si", 0.9942, 0.501, 0.9994], ["Si", 0.1673, 0.8338, 0.0032], ["Si", 0.9968, 0.0023, 0.0007], ["Si", 0.1637, 0.3346, 0.0011], ["Si", 0.3317, 0.667, 0.0023], ["Si", 0.3281, 0.1646, 0.9971], ["Si", 0.5032, 0.5053, 0.999], ["Si", 0.6668, 0.8352, 0.0008], ["Si", 0.5039, 0.9995, 0.001], ["Si", 0.6606, 0.3289, 0.9981], ["Si", 0.8275, 0.6666, 0.9973], ["Si", 0.8374, 0.1724, 0.0011], ["C", 0.1638, 0.6656, 0.0147], ["C", 0.3356, 0.0018, 0.0136], ["C", 0.165, 0.1671, 0.0138], ["C", 0.3337, 0.5002, 0.0139], ["C", 0.5002, 0.8329, 0.0151], ["C", 0.4959, 0.3328, 0.0122], ["C", 0.6673, 0.6698, 0.014], ["C", 0.8314, 0.0014, 0.0144], ["C", 0.6672, 0.1679, 0.014], ["C", 0.827, 0.5001, 0.0126], ["C", 0.9975, 0.8329, 0.0127], ["C", 0.0004, 0.3381, 0.0152], ["Si", 0.1659, 0.6662, 0.0562], ["Si", 0.3339, 0.0008, 0.0556], ["Si", 0.1669, 0.167, 0.0554], ["Si", 0.3337, 0.4997, 0.0556], ["Si", 0.5005, 0.8334, 0.0562], ["Si", 0.4992, 0.3332, 0.0545], ["Si", 0.6669, 0.6668, 0.0555], ["Si", 0.833, 0.0003, 0.0559], ["Si", 0.667, 0.1675, 0.0555], ["Si", 0.8315, 0.4998, 0.0547], ["Si", 0.9993, 0.8328, 0.0554], ["Si", 0.9999, 0.3343, 0.056], ["C", 0.1667, 0.5, 0.0693], ["C", 0.3333, 0.8333, 0.0693], ["C", 0.1667, 1.0, 0.0693], ["C", 0.3333, 0.3333, 0.0693], ["C", 0.5, 0.6667, 0.0693], ["C", 0.5, 0.1667, 0.0693], ["C", 0.6667, 0.5, 0.0693], ["C", 0.8333, 0.8333, 0.0693], ["C", 0.6667, 1.0, 0.0693], ["C", 0.8333, 0.3333, 0.0693], ["C", 0.0, 0.6667, 0.0693], ["C", 0.0, 0.1667, 0.0693], ["Si", 0.1667, 0.5, 0.1111], ["Si", 0.3333, 0.8333, 0.1111], ["Si", 0.1667, 1.0, 0.1111], ["Si", 0.3333, 0.3333, 0.1111], ["Si", 0.5, 0.6667, 0.1111], ["Si", 0.5, 0.1667, 0.1111], ["Si", 0.6667, 0.5, 0.1111], ["Si", 0.8333, 0.8333, 0.1111], ["Si", 0.6667, 1.0, 0.1111], ["Si", 0.8333, 0.3333, 0.1111], ["Si", 0.0, 0.6667, 0.1111], ["Si", 0.0, 0.1667, 0.1111], ["C", 0.1667, 0.6667, 0.1251], ["C", 0.3333, 0.0, 0.1251], ["C", 0.1667, 0.1667, 0.1251], ["C", 0.3333, 0.5, 0.1251], ["C", 0.5, 0.8333, 0.1251], ["C", 0.5, 0.3333, 0.1251], ["C", 0.6667, 0.6667, 0.1251], ["C", 0.8333, 0.0, 0.1251], ["C", 0.6667, 0.1667, 0.1251], ["C", 0.8333, 0.5, 0.1251], ["C", 0.0, 0.8333, 0.1251], ["C", 0.0, 0.3333, 0.1251], ["Si", 0.1667, 0.6667, 0.1667], ["Si", 0.3333, 0.0, 0.1667], ["Si", 0.1667, 0.1667, 0.1667], ["Si", 0.3333, 0.5, 0.1667], ["Si", 0.5, 0.8333, 0.1667], ["Si", 0.5, 0.3333, 0.1667], ["Si", 0.6667, 0.6667, 0.1667], ["Si", 0.8333, 0.0, 0.1667], ["Si", 0.6667, 0.1667, 0.1667], ["Si", 0.8333, 0.5, 0.1667], ["Si", 0.0, 0.8333, 0.1667], ["Si", 0.0, 0.3333, 0.1667], ["C", 1.0, 0.5, 0.1805], ["C", 0.1667, 0.8333, 0.1805], ["C", 0.0, 0.0, 0.1805], ["C", 0.1667, 0.3333, 0.1805], ["C", 0.3333, 0.6667, 0.1805], ["C", 0.3333, 0.1667, 0.1805], ["C", 0.5, 0.5, 0.1805], ["C", 0.6667, 0.8333, 0.1805], ["C", 0.5, 1.0, 0.1805], ["C", 0.6667, 0.3333, 0.1805], ["C", 0.8333, 0.6667, 0.1805], ["C", 0.8333, 0.1667, 0.1805], ["Si", 1.0, 0.5, 0.2223], ["Si", 0.1667, 0.8333, 0.2223], ["Si", 0.0, 0.0, 0.2223], ["Si", 0.1667, 0.3333, 0.2223], ["Si", 0.3333, 0.6667, 0.2223], ["Si", 0.3333, 0.1667, 0.2223], ["Si", 0.5, 0.5, 0.2223], ["Si", 0.6667, 0.8333, 0.2223], ["Si", 0.5, 1.0, 0.2223], ["Si", 0.6667, 0.3333, 0.2223], ["Si", 0.8333, 0.6667, 0.2223], ["Si", 0.8333, 0.1667, 0.2223], ["C", 0.1667, 0.6667, 0.2362], ["C", 0.3333, 0.0, 0.2362], ["C", 0.1667, 0.1667, 0.2362], ["C", 0.3333, 0.5, 0.2362], ["C", 0.5, 0.8333, 0.2362], ["C", 0.5, 0.3333, 0.2362], ["C", 0.6667, 0.6667, 0.2362], ["C", 0.8333, 0.0, 0.2362], ["C", 0.6667, 0.1667, 0.2362], ["C", 0.8333, 0.5, 0.2362], ["C", 0.0, 0.8333, 0.2362], ["C", 0.0, 0.3333, 0.2362], ["H", 0.1667, 0.6667, 0.2598], ["H", 0.3333, 0.0, 0.2598], ["H", 0.1667, 0.1667, 0.2598], ["H", 0.3333, 0.5, 0.2598], ["H", 0.5, 0.8333, 0.2598], ["H", 0.5, 0.3333, 0.2598], ["H", 0.6667, 0.6667, 0.2598], ["H", 0.8333, 0.0, 0.2598], ["H", 0.6667, 0.1667, 0.2598], ["H", 0.8333, 0.5, 0.2598], ["H", 0.0, 0.8333, 0.2598], ["H", 0.0, 0.3333, 0.2598], ["O", 0.0231, 0.5451, 0.6405], ["O", 0.8621, 0.1887, 0.9657], ["Al", 0.4828, 0.6622, 0.7178], ["Y", 0.2996, 0.0475, 0.7953], ["Y", 0.8091, 0.2652, 0.7377], ["O", 0.119, 0.5862, 0.6985], ["Y", 0.8218, 0.7349, 0.7419], ["O", 0.1572, 0.3394, 0.9649], ["Y", 0.7714, 0.9199, 0.8557], ["Al", 0.6804, 0.6953, 0.9355], ["Al", 0.4468, 0.7812, 0.8884], ["Y", 0.0154, 0.3736, 0.6673], ["O", 0.83, 0.1076, 0.8281], ["O", 0.0051, 0.543, 0.7552], ["O", 0.6827, 0.0457, 0.7564], ["O", 0.8684, 0.9112, 0.7099], ["O", 0.5073, 0.332, 0.6952], ["Al", 0.534, 0.3521, 0.8226], ["O", 0.5505, 0.8132, 0.6925], ["O", 0.8564, 0.7211, 0.7901], ["O", 0.9086, 0.2871, 0.9133], ["O", 0.5173, 0.531, 0.9633], ["O", 0.0736, 0.0498, 0.7913], ["O", 0.9877, 0.2678, 0.7656], ["Y", 0.9412, 0.77, 0.891], ["N", 0.946, 0.2226, 0.7039], ["O", 0.863, 0.6148, 0.7048], ["O", 0.3514, 0.0577, 0.888], ["O", 0.9813, 0.0087, 0.6425], ["O", 0.2639, 0.3359, 0.733], ["O", 0.6597, 0.8365, 0.9635], ["O", 0.6452, 0.3065, 0.9624], ["N", 0.3811, 0.0856, 0.7494], ["O", 0.6699, 0.3383, 0.6423], ["Al", 0.4888, 0.8151, 0.947], ["O", 0.5773, 0.488, 0.85], ["O", 0.6459, 0.1225, 0.7007], ["Al", 0.2427, 0.993, 0.7217], ["O", 0.5108, 0.697, 0.9189], ["O", 0.8364, 0.1825, 0.6421], ["O", 0.8086, 0.6692, 0.9615], ["O", 0.3312, 0.9383, 0.6953], ["O", 0.6005, 0.9544, 0.8784], ["O", 0.3555, 0.6681, 0.6384], ["Y", 0.6408, 0.9934, 0.801], ["O", 0.4811, 0.9755, 0.6404], ["Y", 0.4625, 0.114, 0.9297], ["Y", 0.4874, 0.9472, 0.7304], ["N", 0.3106, 0.143, 0.96], ["N", 0.9928, 0.5048, 0.9623], ["Y", 0.056, 0.2448, 0.8099], ["O", 0.1026, 0.8714, 0.9264], ["O", 0.0068, 0.5314, 0.8333], ["O", 0.1365, 0.2966, 0.8551], ["O", 0.3788, 0.1916, 0.8352], ["O", 0.6186, 0.7979, 0.8211], ["O", 0.6687, 0.3057, 0.8225], ["Al", 0.0246, 0.638, 0.7223], ["O", 0.1351, 0.8347, 0.8065], ["O", 0.5137, 0.9847, 0.9651], ["Y", 0.0433, 0.1373, 0.7341], ["O", 0.1539, 0.8512, 0.6412], ["Y", 0.4997, 0.1436, 0.6698], ["Y", 0.1918, 0.4913, 0.7533], ["O", 0.0821, 0.8247, 0.7288], ["Y", 0.2271, 0.7005, 0.8207], ["Al", 0.029, 0.3729, 0.9441], ["Y", 0.0004, 0.8754, 0.6741], ["Al", 0.9925, 0.8728, 0.8112], ["Y", 0.0824, 0.4582, 0.8733], ["O", 0.1746, 0.3439, 0.6423], ["O", 0.3423, 0.1842, 0.6426], ["Y", 0.5275, 0.1119, 0.8579], ["O", 0.4364, 0.9625, 0.8174], ["N", 0.3215, 0.6543, 0.8619], ["Al", 0.5027, 0.6802, 0.6593], ["O", 0.3933, 0.5483, 0.6877], ["O", 0.6241, 0.2942, 0.8954], ["Y", 0.4924, 0.3536, 0.7464], ["O", 0.9898, 0.5962, 0.9002], ["O", 0.7977, 0.8491, 0.9095], ["N", 0.2389, 0.5102, 0.7999], ["O", 0.3904, 0.7117, 0.743], ["Y", 0.7673, 0.0187, 0.679], ["O", 0.3897, 0.8503, 0.9193], ["O", 0.711, 0.3924, 0.7576], ["Y", 0.8713, 0.0648, 0.9281], ["Y", 0.2523, 0.7522, 0.6658], ["Y", 0.8015, 0.4395, 0.9275], ["Y", 0.3001, 0.3106, 0.6794], ["Y", 0.211, 0.149, 0.8717], ["O", 0.6962, 0.5696, 0.9093], ["Y", 0.3405, 0.4491, 0.9308], ["O", 0.8391, 0.6875, 0.6423], ["O", 0.4742, 0.4106, 0.7932], ["O", 0.3912, 0.3467, 0.8971], ["Y", 0.6917, 0.5096, 0.6716], ["Y", 0.4395, 0.5714, 0.825], ["O", 0.3355, 0.6787, 0.9664], ["Al", 0.5709, 0.4264, 0.886], ["O", 0.1722, 0.0809, 0.6998], ["O", 0.5966, 0.6059, 0.733], ["N", 0.9789, 0.9102, 0.8512], ["O", 0.0909, 0.1273, 0.9141], ["Al", 0.1365, 0.0373, 0.9413], ["O", 0.659, 0.8283, 0.6411], ["O", 0.1751, 0.499, 0.9194], ["Y", 0.8559, 0.5068, 0.7966], ["O", 0.9871, 0.0018, 0.9648], ["O", 0.5191, 0.5274, 0.642], ["Y", 0.1604, 0.7009, 0.9342]]}, "structure_after_r2scan": {"lattice_angstrom": [[9.228, 5.328, 0.0], [-9.228, 5.328, 0.0], [0.0, 0.0, 45.309]], "sites_fractional": [["Si", 0.0055, 0.5084, 0.605], ["Si", 0.1656, 0.8388, 0.6045], ["Si", 0.9966, 0.0019, 0.6063], ["Si", 0.1688, 0.3339, 0.6058], ["Si", 0.3394, 0.6672, 0.6018], ["Si", 0.3346, 0.1685, 0.6062], ["Si", 0.5055, 0.5031, 0.6044], ["Si", 0.6676, 0.8334, 0.604], ["Si", 0.4975, 0.9945, 0.6041], ["Si", 0.6686, 0.3334, 0.6058], ["Si", 0.8347, 0.6699, 0.6058], ["Si", 0.8324, 0.1681, 0.6056], ["C", 0.172, 0.6727, 0.5909], ["C", 0.3336, 0.0025, 0.591], ["C", 0.1664, 0.1666, 0.5922], ["C", 0.3353, 0.4978, 0.5906], ["C", 0.503, 0.8334, 0.5892], ["C", 0.5022, 0.3348, 0.5918], ["C", 0.6697, 0.6684, 0.5905], ["C", 0.8329, 0.0022, 0.5913], ["C", 0.6657, 0.1663, 0.5916], ["C", 0.8349, 0.5021, 0.592], ["C", 0.9987, 0.8361, 0.5913], ["C", 0.0018, 0.3365, 0.5921], ["Si", 0.1676, 0.668, 0.5492], ["Si", 0.3331, 0.0006, 0.5495], ["Si", 0.1664, 0.1663, 0.55], ["Si", 0.3335, 0.4988, 0.5491], ["Si", 0.5008, 0.8336, 0.5485], ["Si", 0.5003, 0.3334, 0.5498], ["Si", 0.6674, 0.6668, 0.5492], ["Si", 0.8331, 0.0003, 0.5496], ["Si", 0.6664, 0.1666, 0.5497], ["Si", 0.8332, 0.5001, 0.5499], ["Si", 0.9994, 0.8339, 0.5496], ["Si", 0.0001, 0.3337, 0.5499], ["C", 0.1667, 0.5, 0.5355], ["C", 0.3333, 0.8333, 0.5355], ["C", 0.1667, 1.0, 0.5355], ["C", 0.3333, 0.3333, 0.5355], ["C", 0.5, 0.6667, 0.5355], ["C", 0.5, 0.1667, 0.5355], ["C", 0.6667, 0.5, 0.5355], ["C", 0.8333, 0.8333, 0.5355], ["C", 0.6667, 1.0, 0.5355], ["C", 0.8333, 0.3333, 0.5355], ["C", 0.0, 0.6667, 0.5355], ["C", 0.0, 0.1667, 0.5355], ["Si", 0.1667, 0.5, 0.4937], ["Si", 0.3333, 0.8333, 0.4937], ["Si", 0.1667, 1.0, 0.4937], ["Si", 0.3333, 0.3333, 0.4937], ["Si", 0.5, 0.6667, 0.4937], ["Si", 0.5, 0.1667, 0.4937], ["Si", 0.6667, 0.5, 0.4937], ["Si", 0.8333, 0.8333, 0.4937], ["Si", 0.6667, 1.0, 0.4937], ["Si", 0.8333, 0.3333, 0.4937], ["Si", 0.0, 0.6667, 0.4937], ["Si", 0.0, 0.1667, 0.4937], ["C", 0.1667, 0.6667, 0.4798], ["C", 0.3333, 0.0, 0.4798], ["C", 0.1667, 0.1667, 0.4798], ["C", 0.3333, 0.5, 0.4798], ["C", 0.5, 0.8333, 0.4798], ["C", 0.5, 0.3333, 0.4798], ["C", 0.6667, 0.6667, 0.4798], ["C", 0.8333, 0.0, 0.4798], ["C", 0.6667, 0.1667, 0.4798], ["C", 0.8333, 0.5, 0.4798], ["C", 0.0, 0.8333, 0.4798], ["C", 0.0, 0.3333, 0.4798], ["Si", 0.1667, 0.6667, 0.4381], ["Si", 0.3333, 0.0, 0.4381], ["Si", 0.1667, 0.1667, 0.4381], ["Si", 0.3333, 0.5, 0.4381], ["Si", 0.5, 0.8333, 0.4381], ["Si", 0.5, 0.3333, 0.4381], ["Si", 0.6667, 0.6667, 0.4381], ["Si", 0.8333, 0.0, 0.4381], ["Si", 0.6667, 0.1667, 0.4381], ["Si", 0.8333, 0.5, 0.4381], ["Si", 0.0, 0.8333, 0.4381], ["Si", 0.0, 0.3333, 0.4381], ["C", 1.0, 0.5, 0.4243], ["C", 0.1667, 0.8333, 0.4243], ["C", 0.0, 0.0, 0.4243], ["C", 0.1667, 0.3333, 0.4243], ["C", 0.3333, 0.6667, 0.4243], ["C", 0.3333, 0.1667, 0.4243], ["C", 0.5, 0.5, 0.4243], ["C", 0.6667, 0.8333, 0.4243], ["C", 0.5, 1.0, 0.4243], ["C", 0.6667, 0.3333, 0.4243], ["C", 0.8333, 0.6667, 0.4243], ["C", 0.8333, 0.1667, 0.4243], ["Si", 1.0, 0.5, 0.3825], ["Si", 0.1667, 0.8333, 0.3825], ["Si", 0.0, 0.0, 0.3825], ["Si", 0.1667, 0.3333, 0.3825], ["Si", 0.3333, 0.6667, 0.3825], ["Si", 0.3333, 0.1667, 0.3825], ["Si", 0.5, 0.5, 0.3825], ["Si", 0.6667, 0.8333, 0.3825], ["Si", 0.5, 1.0, 0.3825], ["Si", 0.6667, 0.3333, 0.3825], ["Si", 0.8333, 0.6667, 0.3825], ["Si", 0.8333, 0.1667, 0.3825], ["C", 0.1667, 0.6667, 0.3686], ["C", 0.3333, 0.0, 0.3686], ["C", 0.1667, 0.1667, 0.3686], ["C", 0.3333, 0.5, 0.3686], ["C", 0.5, 0.8333, 0.3686], ["C", 0.5, 0.3333, 0.3686], ["C", 0.6667, 0.6667, 0.3686], ["C", 0.8333, 0.0, 0.3686], ["C", 0.6667, 0.1667, 0.3686], ["C", 0.8333, 0.5, 0.3686], ["C", 0.0, 0.8333, 0.3686], ["C", 0.0, 0.3333, 0.3686], ["H", 0.1667, 0.6667, 0.345], ["H", 0.3333, 0.0, 0.345], ["H", 0.1667, 0.1667, 0.345], ["H", 0.3333, 0.5, 0.345], ["H", 0.5, 0.8333, 0.345], ["H", 0.5, 0.3333, 0.345], ["H", 0.6667, 0.6667, 0.345], ["H", 0.8333, 0.0, 0.345], ["H", 0.6667, 0.1667, 0.345], ["H", 0.8333, 0.5, 0.345], ["H", 0.0, 0.8333, 0.345], ["H", 0.0, 0.3333, 0.345], ["Si", 0.9916, 0.4922, 0.9979], ["Si", 0.1655, 0.8339, 0.0034], ["Si", 0.9964, 0.9996, 0.0016], ["Si", 0.1619, 0.3283, 0.001], ["Si", 0.3313, 0.6624, 0.0019], ["Si", 0.3313, 0.169, 0.9969], ["Si", 0.5025, 0.5026, 0.0001], ["Si", 0.6668, 0.8318, 0.0006], ["Si", 0.5034, 0.9951, 0.0001], ["Si", 0.659, 0.3244, 0.9985], ["Si", 0.8257, 0.6602, 0.9975], ["Si", 0.8357, 0.1668, 0.9999], ["C", 0.1622, 0.6639, 0.0129], ["C", 0.3354, 0.0006, 0.0123], ["C", 0.1651, 0.1639, 0.0142], ["C", 0.3311, 0.4959, 0.0141], ["C", 0.4995, 0.8292, 0.0147], ["C", 0.4972, 0.332, 0.013], ["C", 0.6679, 0.6677, 0.0142], ["C", 0.8305, 0.9981, 0.0142], ["C", 0.6665, 0.1633, 0.0136], ["C", 0.8275, 0.4958, 0.0123], ["C", 0.9958, 0.8292, 0.0128], ["C", 0.9986, 0.3326, 0.0146], ["Si", 0.1653, 0.6662, 0.0557], ["Si", 0.3338, 0.0005, 0.0553], ["Si", 0.167, 0.1668, 0.0555], ["Si", 0.3331, 0.4988, 0.0556], ["Si", 0.5007, 0.8327, 0.056], ["Si", 0.4992, 0.333, 0.0548], ["Si", 0.6672, 0.6667, 0.0555], ["Si", 0.8326, 1.0, 0.0557], ["Si", 0.6671, 0.1663, 0.0552], ["Si", 0.8315, 0.4988, 0.0545], ["Si", 0.9989, 0.8319, 0.0556], ["Si", 0.9992, 0.3332, 0.0556], ["C", 0.1667, 0.5, 0.0693], ["C", 0.3333, 0.8333, 0.0693], ["C", 0.1667, 1.0, 0.0693], ["C", 0.3333, 0.3333, 0.0693], ["C", 0.5, 0.6667, 0.0693], ["C", 0.5, 0.1667, 0.0693], ["C", 0.6667, 0.5, 0.0693], ["C", 0.8333, 0.8333, 0.0693], ["C", 0.6667, 1.0, 0.0693], ["C", 0.8333, 0.3333, 0.0693], ["C", 0.0, 0.6667, 0.0693], ["C", 0.0, 0.1667, 0.0693], ["Si", 0.1667, 0.5, 0.1111], ["Si", 0.3333, 0.8333, 0.1111], ["Si", 0.1667, 1.0, 0.1111], ["Si", 0.3333, 0.3333, 0.1111], ["Si", 0.5, 0.6667, 0.1111], ["Si", 0.5, 0.1667, 0.1111], ["Si", 0.6667, 0.5, 0.1111], ["Si", 0.8333, 0.8333, 0.1111], ["Si", 0.6667, 1.0, 0.1111], ["Si", 0.8333, 0.3333, 0.1111], ["Si", 0.0, 0.6667, 0.1111], ["Si", 0.0, 0.1667, 0.1111], ["C", 0.1667, 0.6667, 0.1251], ["C", 0.3333, 0.0, 0.1251], ["C", 0.1667, 0.1667, 0.1251], ["C", 0.3333, 0.5, 0.1251], ["C", 0.5, 0.8333, 0.1251], ["C", 0.5, 0.3333, 0.1251], ["C", 0.6667, 0.6667, 0.1251], ["C", 0.8333, 0.0, 0.1251], ["C", 0.6667, 0.1667, 0.1251], ["C", 0.8333, 0.5, 0.1251], ["C", 0.0, 0.8333, 0.1251], ["C", 0.0, 0.3333, 0.1251], ["Si", 0.1667, 0.6667, 0.1667], ["Si", 0.3333, 0.0, 0.1667], ["Si", 0.1667, 0.1667, 0.1667], ["Si", 0.3333, 0.5, 0.1667], ["Si", 0.5, 0.8333, 0.1667], ["Si", 0.5, 0.3333, 0.1667], ["Si", 0.6667, 0.6667, 0.1667], ["Si", 0.8333, 0.0, 0.1667], ["Si", 0.6667, 0.1667, 0.1667], ["Si", 0.8333, 0.5, 0.1667], ["Si", 0.0, 0.8333, 0.1667], ["Si", 0.0, 0.3333, 0.1667], ["C", 1.0, 0.5, 0.1805], ["C", 0.1667, 0.8333, 0.1805], ["C", 0.0, 0.0, 0.1805], ["C", 0.1667, 0.3333, 0.1805], ["C", 0.3333, 0.6667, 0.1805], ["C", 0.3333, 0.1667, 0.1805], ["C", 0.5, 0.5, 0.1805], ["C", 0.6667, 0.8333, 0.1805], ["C", 0.5, 1.0, 0.1805], ["C", 0.6667, 0.3333, 0.1805], ["C", 0.8333, 0.6667, 0.1805], ["C", 0.8333, 0.1667, 0.1805], ["Si", 1.0, 0.5, 0.2223], ["Si", 0.1667, 0.8333, 0.2223], ["Si", 0.0, 0.0, 0.2223], ["Si", 0.1667, 0.3333, 0.2223], ["Si", 0.3333, 0.6667, 0.2223], ["Si", 0.3333, 0.1667, 0.2223], ["Si", 0.5, 0.5, 0.2223], ["Si", 0.6667, 0.8333, 0.2223], ["Si", 0.5, 1.0, 0.2223], ["Si", 0.6667, 0.3333, 0.2223], ["Si", 0.8333, 0.6667, 0.2223], ["Si", 0.8333, 0.1667, 0.2223], ["C", 0.1667, 0.6667, 0.2362], ["C", 0.3333, 0.0, 0.2362], ["C", 0.1667, 0.1667, 0.2362], ["C", 0.3333, 0.5, 0.2362], ["C", 0.5, 0.8333, 0.2362], ["C", 0.5, 0.3333, 0.2362], ["C", 0.6667, 0.6667, 0.2362], ["C", 0.8333, 0.0, 0.2362], ["C", 0.6667, 0.1667, 0.2362], ["C", 0.8333, 0.5, 0.2362], ["C", 0.0, 0.8333, 0.2362], ["C", 0.0, 0.3333, 0.2362], ["H", 0.1667, 0.6667, 0.2598], ["H", 0.3333, 0.0, 0.2598], ["H", 0.1667, 0.1667, 0.2598], ["H", 0.3333, 0.5, 0.2598], ["H", 0.5, 0.8333, 0.2598], ["H", 0.5, 0.3333, 0.2598], ["H", 0.6667, 0.6667, 0.2598], ["H", 0.8333, 0.0, 0.2598], ["H", 0.6667, 0.1667, 0.2598], ["H", 0.8333, 0.5, 0.2598], ["H", 0.0, 0.8333, 0.2598], ["H", 0.0, 0.3333, 0.2598], ["O", 0.0264, 0.533, 0.6406], ["O", 0.8583, 0.1733, 0.9641], ["Al", 0.487, 0.6397, 0.717], ["Y", 0.3022, 0.0205, 0.794], ["Y", 0.8063, 0.2325, 0.7396], ["O", 0.1177, 0.5606, 0.6989], ["Y", 0.8253, 0.7117, 0.7413], ["O", 0.1526, 0.3226, 0.9647], ["Y", 0.7462, 0.8495, 0.855], ["Al", 0.6669, 0.668, 0.9359], ["Al", 0.4418, 0.7506, 0.8886], ["Y", 0.0079, 0.3552, 0.6681], ["O", 0.7911, 0.025, 0.824], ["O", 0.9988, 0.5117, 0.7551], ["O", 0.6788, 0.0087, 0.7567], ["O", 0.8693, 0.8874, 0.7094], ["O", 0.5012, 0.3121, 0.6948], ["Al", 0.5329, 0.3189, 0.8228], ["O", 0.5583, 0.7942, 0.6923], ["O", 0.8529, 0.6891, 0.7897], ["O", 0.9296, 0.2408, 0.9097], ["O", 0.5168, 0.5276, 0.9646], ["O", 0.064, 0.0126, 0.7887], ["O", 0.9911, 0.241, 0.7661], ["Y", 0.9882, 0.8042, 0.8937], ["N", 0.949, 0.1996, 0.7037], ["O", 0.8596, 0.583, 0.7048], ["O", 0.3332, 0.0134, 0.8872], ["O", 0.9797, 0.9977, 0.6425], ["O", 0.2659, 0.3157, 0.7321], ["O", 0.6626, 0.832, 0.9627], ["O", 0.6401, 0.2981, 0.9631], ["N", 0.3803, 0.0592, 0.7481], ["O", 0.6667, 0.3312, 0.6425], ["Al", 0.4887, 0.8037, 0.9467], ["O", 0.5643, 0.4451, 0.851], ["O", 0.6489, 0.1048, 0.7004], ["Al", 0.2407, 0.9656, 0.7207], ["O", 0.5068, 0.6782, 0.9196], ["O", 0.8333, 0.171, 0.6418], ["O", 0.8053, 0.6544, 0.9612], ["O", 0.3307, 0.9146, 0.6941], ["O", 0.5968, 0.9151, 0.8763], ["O", 0.3572, 0.6636, 0.638], ["Y", 0.6006, 0.8946, 0.7975], ["O", 0.4847, 0.9714, 0.6394], ["Y", 0.4483, 0.0903, 0.9291], ["Y", 0.4894, 0.924, 0.7286], ["N", 0.3193, 0.1648, 0.9594], ["N", 0.9871, 0.4825, 0.9607], ["Y", 0.0115, 0.1708, 0.8092], ["O", 0.1538, 0.8602, 0.9478], ["O", 0.0012, 0.4933, 0.835], ["O", 0.1527, 0.2759, 0.8483], ["O", 0.3816, 0.1531, 0.8355], ["O", 0.5916, 0.7189, 0.8227], ["O", 0.671, 0.2782, 0.8235], ["Al", 0.0203, 0.6084, 0.7225], ["O", 0.134, 0.8077, 0.805], ["O", 0.5103, 0.9744, 0.9642], ["Y", 0.0467, 0.1142, 0.7336], ["O", 0.1543, 0.8405, 0.6408], ["Y", 0.4976, 0.1283, 0.6702], ["Y", 0.1938, 0.4708, 0.7539], ["O", 0.0799, 0.7968, 0.7273], ["Y", 0.2208, 0.677, 0.8232], ["Al", 0.0184, 0.342, 0.943], ["Y", 0.9999, 0.8599, 0.6731], ["Al", 0.9899, 0.8409, 0.81], ["Y", 0.0832, 0.4159, 0.872], ["O", 0.1719, 0.3355, 0.6423], ["O", 0.3419, 0.1737, 0.6423], ["Y", 0.531, 0.0775, 0.8564], ["O", 0.4335, 0.927, 0.8168], ["N", 0.3099, 0.6173, 0.8637], ["Al", 0.5015, 0.6698, 0.6589], ["O", 0.3909, 0.5322, 0.6867], ["O", 0.6144, 0.2619, 0.8969], ["Y", 0.4909, 0.3246, 0.7461], ["O", 0.9812, 0.6025, 0.9032], ["O", 0.7939, 0.8095, 0.9091], ["N", 0.2499, 0.5193, 0.7987], ["O", 0.4012, 0.6922, 0.7428], ["Y", 0.7702, 0.0016, 0.6781], ["O", 0.3926, 0.834, 0.9179], ["O", 0.7063, 0.3574, 0.7587], ["Y", 0.8661, 0.0268, 0.9285], ["Y", 0.2367, 0.7252, 0.6655], ["Y", 0.7899, 0.4444, 0.9301], ["Y", 0.2941, 0.2927, 0.6797], ["Y", 0.2146, 0.1218, 0.8685], ["O", 0.643, 0.5191, 0.9134], ["Y", 0.3425, 0.4224, 0.9323], ["O", 0.8346, 0.6745, 0.6424], ["O", 0.4535, 0.3558, 0.7933], ["O", 0.3678, 0.3058, 0.8967], ["Y", 0.6815, 0.4981, 0.673], ["Y", 0.3966, 0.5033, 0.8287], ["O", 0.3367, 0.6687, 0.966], ["Al", 0.5511, 0.3847, 0.887], ["O", 0.1737, 0.0579, 0.6991], ["O", 0.6032, 0.5792, 0.7292], ["N", 0.9784, 0.8867, 0.8496], ["O", 0.0779, 0.036, 0.9114], ["Al", 0.1463, 0.0213, 0.946], ["O", 0.6561, 0.8201, 0.6402], ["O", 0.1721, 0.4691, 0.9188], ["Y", 0.8553, 0.4749, 0.7973], ["O", 0.9908, 0.9962, 0.9655], ["O", 0.5194, 0.5209, 0.6411], ["Y", 0.1639, 0.6684, 0.9328]]}, "definitions": "The barrier for holes is the channel's valence edge less the insulator's, and that for electrons is the insulator's conduction edge less the channel's. By our own rule, the glass's valence edge passes over one filled level for every 20 anions, which in oxides usually puts it 0.2 to 0.7 eV under the highest, and with nitrogen can put it further. Its conduction edge passes over up to as many empty levels that are spread over fewer than ten atoms.", "run_times": ["r²SCAN and HSE06 on the channel's crystal (8 atoms): 8 s on 16 vCPUs (Intel Xeon).", "melt, quench and vibrations of the glass with PET-MAD, 6 runs (107 atoms): 1,390 to 1,645 s each on 4 vCPUs (AMD EPYC).", "r²SCAN relaxation of the glass in the DFT code, 6 runs (107 atoms): 167 to 929 s each on 16 vCPUs (Intel Xeon).", "levels of the glass in the DFT code, once with HSE06 and twice with dielectric-dependent PBE0, 6 runs (107 atoms): 273 to 462 s each on 16 vCPUs (Intel Xeon).", "melt and quench of the insulator on the channel with PET-MAD, 10 runs (279 atoms): 945 to 4,989 s each on 16 vCPUs (AMD EPYC).", "r²SCAN relaxation of the stack in the DFT code, 10 runs (375 atoms): 290 to 683 s each on 16 vCPUs (Intel Xeon)."]}